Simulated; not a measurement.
{"formula": "LaZnAsO", "space_group": "P4/nmm", "property": "point defect", "of": {"defect": "Zn vacancy"}, "method": {"name": "DD-RSH-CAM supercell at one k-point, with the atoms held where r²SCAN left them after a search in PBEsol, and corrected for its size", "program": "VASP 6.6.1, with our DFT code for the band gap and the permittivities, and pydefect 0.10.1 for the correction", "known_error": "This sort of defect wasn't checked systematically, but donors' levels deeper than 0.1 eV were 0.4 eV from measured ones on average, and anion vacancies' 0.2 eV."}, "notes": ["Charges from +2 to −2 were calculated, in a supercell of 64 atoms whose images lie 11.6 Å apart. There, at one mean-value k-point, away from Γ, VASP relaxed 20 defect structures with PBEsol, and then, with r²SCAN, the best at each charge that the defect held. A relaxation stops, often at its first step in the second functional, once it is predicted to gain under 4 meV more in the first or 8 meV in the second, and that gain is counted. One that runs out of steps may have up to 50 meV left. The size correction (after Kumagai and Oba) uses a static permittivity of 20 to 26 by axis.", "VASP then ran DD-RSH-CAM on four of the defect's structures and on the perfect cell, with the atoms held. Those are the states that were stable in r²SCAN or might become so, and the hybrid hasn't tested any other charge. The valence-band top is the perfect cell's highest level, moved by r²SCAN's step from its k-point to the true top, and the gap of 1.6 eV is DD-RSH-CAM's by our DFT code. DD-RSH-CAM's share of exact exchange falls from 100% at short range to 11% at long range, which is the inverse of the crystal's electronic permittivity, and is half way between at 0.4 Å.", "In our tests on nine oxides of Zn, Cd or main-group metals, DD-RSH-CAM's gap was always wider than the measured one, by 0.7 eV on average. So this gap may be too wide, and levels may lie nearer one edge or both than is given."], "caution": "Some of these results are doubtful; see the notes after them.", "values": {"host_band_gap_eV": 1.57, "stable_charges": null, "transition_levels": [{"charges": "0/-2", "above_valence_band_eV": null, "below_conduction_band_eV": null}]}, "structure": {"origin_choice": 2, "cell": {"a": 4.09, "c": 9.109}, "sites": [["La", "2c", 0.25, 0.25, 0.3662], ["Zn", "2a", 0.75, 0.25, 0], ["As", "2c", 0.25, 0.25, 0.8314], ["O", "2b", 0.75, 0.25, 0.5]], "relaxed_in": "r²SCAN", "starting_structure": "a calculated one from the Materials Project"}, "ground_state": {"method": "r²SCAN", "program": "our DFT code", "energy_above_hull_meV_per_atom": 0, "magnetic_order": "none"}, "notes_on_the_results": {"notes": ["A carrier that is widely spread in r²SCAN isn't shown to be localised in the hybrid. In so small a cell its exchange with itself and the size correction then make its level too deep, so that isn't settled. In our tests such acceptors came out 0.15 to 0.35 eV deeper than measured.", "A charge of +2 isn't counted, since its last carriers are probably the band's own, which only so small a cell holds near the defect.", "As the Fermi level rises through the gap, the defect's charge seems to go from +2 to 0, then −2. (+2/0) isn't settled, and came out 0.03 eV above the valence-band top and 1.54 eV below the conduction-band bottom. It takes more than one electron at once, and there the charge +1 lies at most 0.03 eV higher (which is what a free hole adds to the charge of 0), so the size of any negative U isn't known. (0/−2) isn't settled, and came out 0.16 eV above the valence-band top and 1.41 eV below the conduction-band bottom. It takes more than one electron at once (negative U), and there the charge −1 lies 0.10 eV higher by a hydrogen-like estimate.", "Counting from the valence-band top, the study from r²SCAN's energies, in HSE06's gap of 1.3 eV, has (0/−1) shallow, about 0.015 eV from the valence-band top by a hydrogen-like model; (−1/−2) shallow, about 0.06 eV from the valence-band top by a hydrogen-like model.", "At a charge of −2, its 4 nearest As (at first 2.56 Å away) move about 0.05 Å outwards, and its 4 nearest Zn (at first 2.89 Å away) move about 0.2 Å inwards. At a charge of 0, its 4 nearest As (at first 2.56 Å away) move by up to 0.2 Å outwards and 0.8 Å inwards, and its 4 nearest Zn (at first 2.89 Å away) move by up to 0.5 Å outwards and 0.2 Å inwards, and two As have formed a bond of 2.63 Å. At a charge of +2, one As atom nearby moves 2.3 Å, into the empty site, and then has 3 As at 2.57 to 2.71 Å and 4 Zn at 2.86 to 3.11 Å.", "In DD-RSH-CAM some of the charge is in a band at a charge of −1, so that state is left out.", "At a charge of 0 or above, the vacancy's holes can bond the anions around it in many ways. So further starting structures brought those anions together, or moved one towards the empty site. The most promising new structures, if any, were also relaxed in r²SCAN, and count where it finds them clearly lower. A still lower one isn't ruled out. That near the valence-band top, and at so high a charge, (+2/0) may not lie in the gap at all, given the error of the correction for the cell's size.", "These further numbers aren't settled. A state at a charge of −1 isn't counted, since some of the charge is in a band. If it is counted, then by DD-RSH-CAM's own states, at +2, 0, −1 and −2, (−1/−2) lies 0.44 eV above the valence-band top. The energy of so spread a hole depends on the cell. At its one k-point, the perfect crystal's highest filled level lies 0.09 eV below the valence-band top, and the hole gains up to 0.19 eV by exchange with itself.", "At a charge of +2 it has in effect become As on Zn's site beside a vacancy of As. No barrier to that change was calculated, so a plain vacancy may persist, with other levels. Only the nearest neighbours are listed, so longer bonds may be left out.", "The remaining notes are on the crystal's structure and ground state.", "At its size, the gap in r²SCAN is typically 20 to 40% too narrow, by our tests, and can be under half the real one."]}, "run_times": {"this_property": ["Our DFT code, r²SCAN DFPT permittivity and Born charges with their ground state (8 atoms, 144 k-points, 1,152-point k-mesh for the density and further k-points of its own for the field's response): 2.0 min on 4 vCPUs (Intel Xeon 6975P-C).", "Our DFT code, RPA@r²SCAN dielectric matrix at one q-point with its ground state (8 atoms, 4 k-points, 636 empty bands, 150 eV screening cutoff): 12 s on 16 vCPUs (AMD EPYC).", "Our DFT code, DD-RSH-CAM single point (8 atoms, 147 k-points): 44 s on 16 vCPUs (AMD EPYC).", "Our DFT code, DD-RSH-CAM's screened stand-in single point with band energies (8 atoms, 147 k-points, bands at 3 k-points): 1.8 min on 16 vCPUs (AMD EPYC).", "Our DFT code, r²SCAN single point (8 atoms, 64 k-points): 7 s on 4 vCPUs (AMD EPYC).", "Our DFT code, HSE06 single point with band energies (8 atoms, 147 k-points, bands at 3 k-points): 74 s on 16 vCPUs (AMD EPYC).", "Our DFT code, r²SCAN single point with band energies (8 atoms, 128 k-points, bands at 4 k-points): 8 s on 4 vCPUs (AMD EPYC).", "Our DFT code, r²SCAN DFPT Γ-point phonons, permittivity and Born charges with their ground state (8 atoms, 144 k-points, 1,152-point k-mesh for the density and further k-points of its own for the field's response): 57 s on 16 vCPUs (AMD EPYC).", "pydefect, finite-size charge corrections, 20 runs: 2 to 3 s each on 4 vCPUs (AMD EPYC), summing to 45 s.", "Its runs, timed or not, include those on the perfect crystal, and the semilocal search for the defect's structures."]}}